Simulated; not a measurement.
{"what": "Decomposition of Ru(acac)2(CO)2 in the gas", "formula": "RuC12H14O6", "abbreviations": {"acac": "acetylacetonate, C5H7O2"}, "about": "The first step by which one uncharged molecule falls into two, in the gas, which competes with atomic layer deposition. Routes of several steps, chains of radicals, reactions between molecules and those on surfaces weren't searched, and any of them can be far faster. The molecule is a precursor, a co-reactant or a possible by-product of a cycle that deposits a conductor, and may never have been made. Formulas show which atoms are joined, and no multiple bonds.", "method": {"program": "The DFT code, in Gaussian basis sets, with all electrons and scalar relativity (X2C), but for the values that are marked as in plane waves.", "search": "The learned potential OrbMol-v2 searched each species' shapes, conformers and spins. It also ranked the breaking of every bond outside a ring, and the usual eliminations, in which an atom or group moves through a ring of up to six to another that then leaves. It sought the saddles of up to six with low products. DFT followed the loss of each ligand from a metal, and what the potential found likeliest of the rest. Retro-ene steps, those that break two bonds of a ring, and most within one alkyl group weren't searched.", "structures": "The lowest few forms of each low spin, and the saddles, were relaxed in PBE0-D3(BJ), which also gave the harmonic vibrations. That used x2c-TZVPPall on C and H, and the energies' basis on other atoms.", "energies": "Single points on those structures, each with a search for lower electronic states, in x2c-TZVPPall (quadruple zeta from K on) with added diffuse functions, and with no counterpoise correction. Open shells are unrestricted, and so is a singlet where that lowers it. Each species has the spin that is lowest in ωB97M-V, which is the main method, and a saddle has the molecule's. ωB97M(2) is a double hybrid, which can fail badly for a partly filled d shell.", "CCSD(T)": "On restricted Hartree–Fock orbitals, in x2c-TZVPPall, plus MP2's change on going to x2c-QZVPPall with added diffuse functions. Hf to Hg instead have cc-pwCVTZ-PP and cc-pwCVQZ-PP, with core potentials. The valence is correlated, with any shells just under it. It isn't extrapolated to a complete basis.", "plane_waves": "Four functionals that are used on metals' surfaces are shown for comparison, and enter no rate. They are PAW single points on the same structures and spins, with 10 Å or more between periodic images, and cutoffs centred on 510 or 570 eV. RPBE has no dispersion, and optB88-vdW is close kin to rev-vdW-DF2, so their agreement shows little.", "thermal_terms": "An ideal gas of rigid rotors with unscaled harmonic vibrations, in one conformer. The entropy of modes under about 100 cm⁻¹ is damped by Grimme's formula. All the methods share these terms, and the spin–orbit shift.", "charges_and_bond_orders": "Intrinsic charges come from the DFT code's own form of intrinsic atomic orbitals, and bond orders are Wiberg–Mayer indices in similar orbitals.", "rates": "A channel with a saddle has transition-state theory's rate, with no tunnelling. One without is a rough ceiling, as no path was calculated: the equilibrium constant, times the rate at which its products would rejoin at every collision of hard spheres 5 Å across. That ceiling and kT/h cap every channel. A barrier to rejoining, a change of spin or the need to line up can make the real rate lower by powers of ten. Each is then slowed to 100 Pa of N2 by Lindemann and Hinshelwood's formula, with strong collisions and harmonic states. They're forward rates alone, and an error of 10 kJ/mol changes one 8-fold at 300 °C. The shared entropies' error can be tenfold too, and isn't in the spread."}, "check_against_measurements": "On 25 measured binding enthalpies of neutral ligands (mostly CO on transition metals, and amines and ethers on group 13), ωB97M-V is off by a mean of 13 kJ/mol (12%), and misses the marks that were set beforehand. On 30 measured transition metals' bond enthalpies (nearly all to F, Cl or methyl, and none of them to Zr or Hf), ωB97M-V is off by a mean of 18 kJ/mol (4.8%), and passes the marks that were set beforehand. Against 5 measured rates of silanes' and aluminium alkyls' eliminations at high pressure, the rates were off by a mean factor of 18.1 in ωB97M-V, 19.8 in PBE0-D3(BJ) and 86.0 in r²SCAN-D4. As free-energy barriers, in ωB97M-V, 8 differences between them of over 0.2 eV (0.68 on average) were 29% off, and 100% had the right sign. So ωB97M-V missed our pass mark (tenfold, with differences under 50% off and 85% right in sign). No transition metal's rate was checked, nor the slowing at low pressure.", "searched": {"starts_of_the_molecule": 50, "channels_ranked_by_the_learned_potential": 11, "saddles_sought": 0, "saddles_that_it_found": 0}, "channels": [{"reaction": "Ru(acac)2(CO)2 → Ru(acac)2(CO) + CO", "how": "a ligand leaves the metal", "products_less_the_molecule": {"enthalpy_at_298_K_kJ_per_mol": {"ωB97M-V": 156.4, "PBE0-D3(BJ)": 173.9, "r²SCAN-D4": 198.1, "ωB97M(2)": 173.2, "CCSD(T)": 166.7}, "agreement": "They agree on its sign, and span 42 kJ/mol, or 27% of ωB97M-V's.", "the_same_in_plane_waves": {"rev-vdW-DF2": 192.2, "r²SCAN+rVV10": 200.2, "optB88-vdW": 191.1, "RPBE": 154.3}, "spin–orbit_shift_within_those_kJ_per_mol (self-consistent two-component PBE0's)": -0.3, "PBE0-D3(BJ)_entropy_at_298_K_and_1_bar_J_per_mol_K": 154}, "ceiling_on_the_forward_rate_at_300_°C": {"log10_per_s_in_100_Pa_of_N2": {"ωB97M-V": 3.8, "PBE0-D3(BJ)": 2.2, "r²SCAN-D4": 0.0, "ωB97M(2)": 2.2, "CCSD(T)": 2.8}, "in_ωB97M-V": {"at_high_pressure": {"log10_per_s": 3.8, "Arrhenius_energy_kJ_per_mol": 156, "log10_of_the_prefactor_per_s": 18.0}, "log10_of_the_share_of_10_Pa_of_this_reactant_that_this_step_alone_would_split_at_equilibrium": -1.0}}}, {"reaction": "Ru(acac)2(CO)2 → Ru(acac)(CO)2 + acac", "how": "a ligand leaves the metal", "products_less_the_molecule": {"enthalpy_at_298_K_kJ_per_mol": {"ωB97M-V": 309.3, "PBE0-D3(BJ)": 295.5, "r²SCAN-D4": 317.5, "ωB97M(2)": 335.0, "CCSD(T)": 319.4}, "agreement": "They agree on its sign, and span 40 kJ/mol, or 13% of ωB97M-V's.", "the_same_in_plane_waves": {"rev-vdW-DF2": 331.8, "r²SCAN+rVV10": 321.7, "optB88-vdW": 331.5, "RPBE": 241.5}, "spin–orbit_shift_within_those_kJ_per_mol (self-consistent two-component PBE0's)": -0.3, "PBE0-D3(BJ)_entropy_at_298_K_and_1_bar_J_per_mol_K": 227}, "ceiling_on_the_forward_rate_at_300_°C": {"log10_per_s_in_100_Pa_of_N2": {"ωB97M-V": -6.4, "PBE0-D3(BJ)": -5.2, "r²SCAN-D4": -7.2, "ωB97M(2)": -8.8, "CCSD(T)": -7.4}, "in_ωB97M-V": {"at_high_pressure": {"log10_per_s": -6.4, "Arrhenius_energy_kJ_per_mol": 311, "log10_of_the_prefactor_per_s": 21.9}, "log10_of_the_share_of_10_Pa_of_this_reactant_that_this_step_alone_would_split_at_equilibrium": -6.0}}}], "these_channels_together": {"conditions": "10 Pa of the vapour in 100 Pa of N2. In ωB97M-V at 300 °C the fastest is Ru(acac)2(CO)2 → Ru(acac)2(CO) + CO, which has only a ceiling. It's for single molecules, with no oligomer counted.", "fastest_of_them_at_300_°C": "the same in every method", "log10_of_the_ceiling_on_the_forward_rate_per_s": {"100 °C": {"ωB97M-V": -3.9, "PBE0-D3(BJ)": -6.3, "r²SCAN-D4": -9.7, "ωB97M(2)": -6.2, "CCSD(T)": -5.3}, "200 °C": {"ωB97M-V": 0.8, "PBE0-D3(BJ)": -1.2, "r²SCAN-D4": -3.8, "ωB97M(2)": -1.1, "CCSD(T)": -0.4}, "300 °C": {"ωB97M-V": 3.8, "PBE0-D3(BJ)": 2.2, "r²SCAN-D4": 0.0, "ωB97M(2)": 2.2, "CCSD(T)": 2.8}, "400 °C": {"ωB97M-V": 5.8, "PBE0-D3(BJ)": 4.5, "r²SCAN-D4": 2.7, "ωB97M(2)": 4.6, "CCSD(T)": 5.1}}, "spread_across_methods_in_powers_of_ten": {"100 °C": 5.8, "200 °C": 4.6, "300 °C": 3.8, "400 °C": 3.2}, "°C_at_which_the_ceiling_on_the_forward_rate_reaches_0.01_per_s": {"ωB97M-V": 135, "PBE0-D3(BJ)": 180, "r²SCAN-D4": 245, "ωB97M(2)": 180, "CCSD(T)": 160}, "°C_at_which_Ru(acac)2(CO)2 → Ru(acac)2(CO) + CO_alone_would_split_1%_of_10_Pa_of_its_reactant_at_equilibrium": {"ωB97M-V": 230, "PBE0-D3(BJ)": 290, "r²SCAN-D4": 365, "ωB97M(2)": 285, "CCSD(T)": 265}}, "species": [{"species": "Ru(acac)2(CO)2", "spin_in_ωB97M-V": "singlet", "spins_relaxed_in_DFT": ["singlet"], "in_PBE0-D3(BJ)": {"ligands": [{"ligand": "acac", "count": 2, "distances_Å": {"Ru–O": [2.045, 2.059]}, "summed_bond_order": 0.73, "intrinsic_charge_e": -0.46}, {"ligand": "CO", "count": 2, "distances_Å": {"Ru–C": [1.862]}, "summed_bond_order": 1.06, "intrinsic_charge_e": 0.0}], "centre's_charge_e": {"intrinsic": 0.92, "Bader": 1.4}, "dipole_moment_D": 3.4, "highest_filled_level_eV": -6.37, "orbital_gap_eV": 5.15, "zero_point_energy_kJ_per_mol": 643.9, "entropy_at_298_K_J_per_mol_K": 626, "atoms_Å": "Ru 0.000 0.000 0.000; C 1.576 2.015 3.486; H 1.390 2.995 3.920; H 2.641 1.911 3.268; H 1.320 1.241 4.211; C 0.793 1.785 2.228; O 0.965 0.651 1.699; C -0.039 2.802 1.752; H -0.075 3.712 2.332; C -0.841 2.756 0.608; C -1.693 3.944 0.274; H -1.460 4.282 -0.737; H -1.552 4.765 0.973; H -2.742 3.640 0.279; O -0.944 1.801 -0.215; C 1.367 -3.821 1.425; H 0.958 -4.538 2.133; H 1.510 -4.305 0.457; H 2.349 -3.492 1.769; C 0.484 -2.621 1.253; O 0.909 -1.787 0.401; C -0.684 -2.528 2.015; H -0.888 -3.348 2.688; C -1.605 -1.478 2.005; C -2.803 -1.551 2.904; H -2.813 -0.676 3.556; H -3.709 -1.509 2.296; H -2.815 -2.455 3.509; O -1.540 -0.433 1.297; C 1.404 0.506 -1.114; O 2.263 0.815 -1.795; C -0.909 -0.693 -1.470; O -1.466 -1.116 -2.369"}}, {"species": "Ru(acac)2(CO)", "spin_in_ωB97M-V": "singlet", "spins_relaxed_in_DFT": ["singlet", "triplet"], "in_PBE0-D3(BJ)": {"ligands": [{"ligand": "acac", "count": 2, "distances_Å": {"Ru–O": [2.026, 2.026]}, "summed_bond_order": 0.82, "intrinsic_charge_e": -0.45}, {"ligand": "CO", "count": 1, "distances_Å": {"Ru–C": [1.764]}, "summed_bond_order": 1.5, "intrinsic_charge_e": -0.01}], "centre's_charge_e": {"intrinsic": 0.91, "Bader": 1.31}, "atoms_Å": "Ru 0.000 0.000 0.000; C 2.987 -2.833 1.199; H 3.821 -2.132 1.274; H 3.337 -3.767 0.766; H 2.629 -3.014 2.214; C 1.890 -2.203 0.395; O 1.413 -1.142 0.896; C 1.479 -2.814 -0.794; H 1.998 -3.717 -1.081; C 0.407 -2.420 -1.600; C 0.027 -3.267 -2.776; H 0.126 -2.675 -3.688; H -1.023 -3.550 -2.691; H 0.639 -4.163 -2.859; O -0.319 -1.394 -1.434; C -0.398 2.951 3.086; H -0.467 2.273 3.938; H -1.081 3.785 3.228; H 0.628 3.323 3.054; C -0.679 2.188 1.826; O 0.058 1.172 1.651; C -1.702 2.623 0.979; H -2.233 3.516 1.276; C -2.162 1.970 -0.168; C -3.356 2.515 -0.891; H -3.780 3.386 -0.396; H -4.115 1.735 -0.970; H -3.064 2.782 -1.909; O -1.672 0.918 -0.679; C 1.131 0.970 -0.944; O 1.870 1.603 -1.560"}}, {"species": "CO", "spin_in_ωB97M-V": "singlet", "in_PBE0-D3(BJ)": {"bond_lengths_Å": {"C–O": [1.12]}, "atoms_Å": "C 0.000 0.000 0.000; O -1.112 0.001 -0.160"}}, {"species": "Ru(acac)(CO)2", "spin_in_ωB97M-V": "doublet", "spins_relaxed_in_DFT": ["doublet"], "in_PBE0-D3(BJ)": {"ligands": [{"ligand": "acac", "count": 1, "distances_Å": {"Ru–O": [2.055, 2.055]}, "summed_bond_order": 0.64, "intrinsic_charge_e": -0.54}, {"ligand": "CO", "count": 2, "distances_Å": {"Ru–C": [1.86]}, "summed_bond_order": 1.13, "intrinsic_charge_e": -0.06}], "centre's_charge_e": {"intrinsic": 0.67, "Bader": 1.01}, "atoms_Å": "Ru 0.000 0.000 0.000; C 2.660 0.855 3.328; H 2.521 1.253 4.330; H 3.113 -0.137 3.391; H 3.357 1.490 2.778; C 1.375 0.761 2.565; O 1.485 0.301 1.388; C 0.186 1.168 3.172; H 0.245 1.541 4.184; C -1.074 1.131 2.572; C -2.270 1.602 3.342; H -2.996 0.789 3.406; H -2.749 2.416 2.795; H -2.014 1.939 4.343; O -1.322 0.725 1.396; C -1.357 -0.266 -1.244; O -2.192 -0.429 -2.007; C 1.211 -0.653 -1.252; O 1.956 -1.054 -2.020"}}, {"species": "acac", "spin_in_ωB97M-V": "doublet", "in_PBE0-D3(BJ)": {"bond_lengths_Å": {"C–H": [1.08, 1.09], "C–C": [1.46, 1.5], "C–O": [1.22]}, "atoms_Å": "C 0.000 0.000 0.000; H -0.935 0.480 0.280; H 0.037 -1.022 0.381; H 0.848 0.515 0.453; C 0.118 0.008 -1.492; O -0.749 0.499 -2.202; C 1.276 -0.571 -2.166; H 1.235 -0.497 -3.248; C 2.431 -1.211 -1.556; C 3.485 -1.723 -2.500; H 3.055 -2.457 -3.186; H 4.295 -2.178 -1.937; H 3.875 -0.906 -3.112; O 2.542 -1.328 -0.346"}}], "relaxed_again_in_plane_waves": {"method": "From the same search, relaxed in rev-vdW-DF2 with the spin held, and with vibrations by finite differences. Its entropy is harmonic, at 1 bar, with softer modes raised to 50 cm⁻¹.", "species": [{"species": "Ru(acac)2(CO)2", "in_rev-vdW-DF2": {"spin": "singlet", "entropy_at_298_K_J_per_mol_K": 668, "wavenumbers_cm⁻¹_(imaginary_as_negative)": "34 44 47 50 59 61 68 74 77 83 86 153 162 164 198 210 219 243 249 252 253 287 299 412 419 436 446 478 496 520 537 546 549 573 613 634 646 655 658 671 674 769 770 923 924 937 939 1003 1003 1011 1011 1016 1017 1018 1018 1193 1194 1253 1256 1346 1347 1347 1348 1402 1406 1420 1420 1421 1421 1427 1428 1452 1459 1515 1517 1545 1558 1968 2028 2955 2955 2957 2957 3011 3012 3015 3016 3053 3053 3054 3054 3110 3110"}}]}, "run_times": ["search over shapes, conformers and spins, with the learned potential OrbMol-v2, 2 runs (31 to 33 atoms): 246 to 268 s each on 16 vCPUs (AMD EPYC).", "rev-vdW-DF2 relaxations and vibrations in plane waves, in the DFT code (33 atoms): 2,413 s on 16 vCPUs (AMD EPYC).", "single points in four functionals in plane waves, in the DFT code, 4 runs (19 to 33 atoms): 117 to 162 s each on 16 vCPUs (AMD EPYC).", "PBE0-D3(BJ) relaxations and vibrations, in the DFT code, 2 runs (31 to 33 atoms): 702 to 842 s each on 16 vCPUs (AMD EPYC).", "single points in four functionals, with PBE0's charges and bond orders, in the DFT code, 2 runs (31 to 33 atoms): 252 to 384 s each on 16 vCPUs (AMD EPYC).", "survey of the ways to fall apart, with the learned potential OrbMol-v2 (33 atoms): 120 s on 16 vCPUs (AMD EPYC).", "PBE0 single points without and with spin–orbit coupling, in the DFT code, 2 runs (31 to 33 atoms): 23 to 36 s each on 16 vCPUs (AMD EPYC).", "CCSD(T) in a triple-zeta basis, and MP2 in a quadruple-zeta one, in the DFT code, 3 runs (19 to 33 atoms): 92 to 197 s each on one H200.", "search over shapes, conformers and spins, with the learned potential OrbMol-v2, 3 runs (2 to 19 atoms): 9 to 147 s each on 4 vCPUs (AMD EPYC, Intel Xeon).", "PBE0-D3(BJ) relaxations and vibrations, in the DFT code, 2 runs (2 to 14 atoms): 9 to 58 s each on 4 vCPUs (AMD EPYC).", "single points in four functionals, with PBE0's charges and bond orders, in the DFT code, 2 runs (2 to 14 atoms): 7 to 64 s each on 4 vCPUs (AMD EPYC).", "PBE0 single points without and with spin–orbit coupling, in the DFT code, 2 runs (2 to 14 atoms): 4 to 105 s each on 4 vCPUs (AMD EPYC).", "CCSD(T) in a triple-zeta basis, and MP2 in a quadruple-zeta one, in the DFT code (2 atoms): 4 s on 4 vCPUs (AMD EPYC).", "single points in four functionals in plane waves, in the DFT code, 2 runs (2 to 14 atoms): 57 to 119 s each on 8 vCPUs (AMD EPYC).", "PBE0-D3(BJ) relaxations and vibrations, in the DFT code (19 atoms): 990 s on 8 vCPUs (AMD EPYC).", "single points in four functionals, with PBE0's charges and bond orders, in the DFT code (19 atoms): 372 s on 8 vCPUs (AMD EPYC).", "PBE0 single points without and with spin–orbit coupling, in the DFT code (19 atoms): 145 s on 8 vCPUs (AMD EPYC).", "single points in four functionals in plane waves, in the DFT code, in which at least one calculation stopped for want of memory (19 atoms): 62 s on 8 vCPUs (AMD EPYC).", "CCSD(T) in a triple-zeta basis, and MP2 in a quadruple-zeta one, in the DFT code (14 atoms): 371 s on 16 vCPUs (AMD EPYC)."]}